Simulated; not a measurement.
{"formula": "Ti4IrAg", "space_group": "P4/mmm", "property": "orbital make-up of the electronic states", "method": {"name": "r²SCAN, with Löwdin's projections of the states", "program": "our DFT code", "known_error": "In our tests on 61 crystals, our DFT code and VASP agreed within 0.05 eV on a centre and 1 point on a share nine times in ten, but another choice of orbitals often changes a share by 10 to 60% of itself, and typically moves a centre by 0.1 eV, or by 0.3 for an early metal's d and 0.7 for a metal's p."}, "notes": ["Our DFT code projects the states on free atoms' orbitals, made orthogonal by Löwdin's method, and our own script averages over energy, so counts and shares are approximate.", "A shell's centre is the mean energy of the middle 80% of its filled states, over all its element's atoms, and its marks are the means around their 10% and 90% points. Its count includes its share of the bonds, so a formally empty shell has one too.", "Energies are from the Fermi level, and states are counted down to −12 eV, or −17 for Ti 3d. A shell may have gaps between its marks, so its centre is a mean and needn't be a level. Weight in a distant band can pull a mark far out, and the centre too.", "Densities of states are of both spins, and are converged to about 5%, except beside narrow peaks and in dips. Those at the Fermi level are averaged over about 0.1 eV, so beside a steep edge they take in its tail.", "The rest of the states lies in shells that aren't named, such as most elements' outer s, or in no orbital, as between the atoms. Most metals' empty p shells aren't projected on, so their neighbours' counts and shares take in part of that weight.", "These states are calculated without spin–orbit coupling, which would split Ir 5d."], "structure": {"cell": {"a": 3.016, "c": 10.746}, "sites": [["Ti", "2g", 0, 0, 0.3178], ["Ti", "2h", 0.5, 0.5, 0.1507], ["Ir", "1a", 0, 0, 0], ["Ag", "1d", 0.5, 0.5, 0.5]], "relaxed_in": "r²SCAN", "starting_structure": "a calculated one from the Open Quantum Materials Database"}, "values": {"filled_shells": {"Ti 3d": {"electrons_per_atom": 2.9, "centre_eV": -1.54, "lower_mark_eV": -4.3, "upper_mark_eV": -0.5}, "Ir 5d": {"electrons_per_atom": 8.0, "centre_eV": -3.78, "lower_mark_eV": -5.1, "upper_mark_eV": -2.0}, "Ag 4d": {"electrons_per_atom": 9.7, "centre_eV": -5.34, "lower_mark_eV": -6.0, "upper_mark_eV": -4.4}}, "states_at_the_fermi_level_per_eV_per_atom": 0.51, "mean_states_per_eV_per_atom_in_ranges_from_the_fermi_level": {"−1.5 to 0 eV": 1.01, "−0.3 to 0 eV": 0.54, "0 to 0.3 eV": 0.42, "0 to 1.5 eV": 1.27}, "shares_at_the_fermi_level_percent": {"Ti 3d": 65, "Ir 5d": 6, "Ag 4d": 2, "the rest": 27}, "states_at_the_fermi_level_per_eV_per_atom_of_its_element": {"Ti 3d": 0.5, "Ir 5d": 0.17, "Ag 4d": 0.06}}, "ground_state": {"method": "r²SCAN", "program": "our DFT code", "energy_above_hull_meV_per_atom": 30, "magnetic_order": "none"}, "notes_on_the_results": {"notes": ["Within 1.5 eV of the Fermi level the density of states, per eV and atom and averaged over about 0.1 eV, is highest (2.46) at −0.90 eV. It stays above half of that from −1.08 to −0.68 eV. Within 1.5 eV of the Fermi level it is lowest (0.34) at +0.35 eV."]}, "run_times": {"this_property": ["Our DFT code, r²SCAN single point with density of states (6 atoms, 576 k-points, 2,904-point k-mesh for the density of states): 30 s on 4 vCPUs (AMD EPYC)."]}}